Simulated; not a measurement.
{"property": "capture of carriers at a defect's level", "host": "4H-SiC", "formula": "SiC", "space_group": "P6_3mc", "defect": "Al on a site of Si next to B on a site of C", "symbol": "Al_Si–B_C", "level": "(0/-1)", "lies_on": "the hexagonal site of Si and the quasi-cubic site of C", "series": ["Capture at the levels of Al_Si–B_C in 4H-SiC", "Capture at the (0/-1) level of Al_Si in 4H-SiC, alone and with a neighbouring defect", "Capture at the (0/-1) level of B_C in 4H-SiC, alone and with a neighbouring defect"], "method": "Every value is calculated by DFT, and not measured, in our plane-wave PAW DFT code. Each is under its method's name: the screened hybrid HSE06; DD-r²SCAN, which is r²SCAN with a share of 1/ε∞ = 0.151 of unscreened exact exchange; the middle-range hybrid HISS; or plain r²SCAN, whose gap is too narrow. The cell has 160 sites, on r²SCAN's lattice, with a shifted 2×2×2 k-mesh and smooth cutoffs centred on 390 eV (HSE06, DD-r²SCAN, HISS and r²SCAN). Each charge's start came from a search of many sites, shapes and spins in r²SCAN and HSE06, on an earlier build. HSE06 relaxed those starts. To find two states that a downhill path joins, one charge's structure is then given the other charge and relaxed. Each method relaxed both states at those spins, and followed each along the line through the minima, with closed shells kept unpolarised. Lower electronic states were searched for at both minima's structures, and not at the other points. The points take a looser SCF tolerance than the default, which moved a test's energy by under 0.2 meV. Where the carrier leaves its orbital on the defect, the difference of the two curves is extended as a straight line. Levels have Kumagai and Oba's correction (Phys. Rev. B 89, 195205), and count from that method's own band edges. The ions beyond the cell are added, as a second vibration that a point charge displaces, to the relaxation energies, Huang–Rhys factors, light, barriers and cross-sections. Cross-sections follow Alkauskas, Yan and Van de Walle (Phys. Rev. B 90, 075202), on each method's anharmonic curves. All take HSE06's electron–phonon coupling with the bands within 26 meV of the edge, uncorrected for the cell's charge, and a point charge's Sommerfeld factor at HSE06's harmonic mean mass. That analysis is by our own code. There is no spin–orbit coupling, dispersion term, vibrational entropy or narrowing of the gap by vibrations.", "lab_check": {"result": "This kind missed most of the marks that were set before it was compared with measurements. Only its levels passed. The figures are HSE06's, mostly for Si, Ge and GaN, and no gate oxide or silicon nitride was checked.", "levels": "Passed in HSE06 and DD-r²SCAN, and missed in the other two. 55 of 57 were found, and missed by 0.13 eV on average (10% of the gap), and by up to 0.67. DD-r²SCAN's missed by 0.13, HISS's by 0.18 and r²SCAN's by 0.28. Differences within a host missed by 0.14 eV, which is 90% of their mean size, though those over 0.2 eV had the right sign in 93% of pairs. The only three in oxides (Ga₂O₃ and ZnO) were all about 0.4 eV too shallow (34 to 71% of their depth). HSE06's gaps of GaN and AlN are 8% too narrow, and the other hybrids' 5 to 16% too wide. Oxides' gaps may be further off.", "relaxation_energies": "Missed. 20 were too large by 0.17 eV on average (53% of the measured mean), as an offset and not a factor, and the other hybrids' were larger still. In GaN about 0.07 eV of that comes from how the measured ones are defined. Changes within a host were good to 28%, and those over 0.1 eV had the right sign in 96% of pairs. Ten phonon energies were 37% too low, largely as they leave out the ions beyond the cell.", "light": "Missed. All 16 energies were too low, by 0.45 eV on average (17%; DD-r²SCAN's missed by 12% and HISS's by 11%) and by up to 1.3 in ZnO, though changes over 0.2 eV within a host all had the right sign. Ten widths in GaN were within 11% on average, but their order was unreliable.", "cross_sections": "Missed badly. 30 of 44 got a value. The 16 that release under three times their relaxation energy were off by a median factor of 10, and by up to 10⁵. The other 14 were off by a median factor of about 6,000, and by up to 10¹⁰ or more, nearly all too low, as were all 7 at attractive centres.", "barriers": "Missed. The cross-sections' own had a value for only 11, which missed by 0.02 eV on average, or as much as their size. Of the 16 classical barriers on the curves, 8 were under 0.1 eV, and the rest were 0.12 to 2.3 eV. So a high barrier or a small cross-section here doesn't show that the real capture is slow."}, "known_error": "A random sample, of 69 levels of 25 defects, was repeated in HSE06 in a cell about twice as large, at one k-point. In gaps over 2 eV the levels moved by 0.3% of the gap on average, the relaxation energies by 1.5% of their mean and the barriers by 5% of theirs. In narrower gaps those were 1.3%, 7% and 27%, the last mostly in a few cases. Cross-sections typically moved under twofold, but at worst by over 10⁵ (in Ge). By the later, fuller set of those repeats, about one in nine distances between the minima, and one in seven Huang–Rhys factors, moved by 10% or more. Searching 26 crossings in all coordinates changed their barriers by about 20% of their mean, and lowered 5 by over 0.1 eV. In a small cell, VASP's HSE06 repeated 172 sums of the two relaxation energies to 0.3% of their mean in the wider gaps, and to 0.5% in the narrower. In one more it ended in another electronic state, and was 55% higher. A barrier that rests on an extended curve is rough. Searching 61 defects again, with three times the random moves, found a lower state at 7 of their 183 stable charges (4%).", "definitions": "Q is the mass-weighted distance along the straight line from the higher charge's minimum (x = 0) to the lower's (x = 1). A charge's relaxation energy is its energy at the other's structure above its own minimum. Its phonon energy is from the cell's curvature along Q about that minimum, and its Huang–Rhys factor counts the phonons in its relaxation. A barrier on the curves is the least classical energy at which the two states meet, with the carrier at its band's edge. Tunnelling or a crossing off the line can make a real activation energy far lower, and a repulsive centre's field adds to it. Marcus's is (released − λ)²/4λ, for the mean relaxation energy λ, where the two are within twofold. A capture is inverted if it releases more than the final charge's relaxation energy. Light's energies are vertical ones, between the level and that band's edge. They're given where they lie in the gap and both charges keep the carrier on the defect, and don't show that it glows. A width is at half height, for a Gaussian. It takes one vibration along the line for all those in the cell, and so is narrower than they would give wherever soft and stiff ones both take part. A cross-section is for direct capture by many phonons alone, into one final structure, and is the coefficient over √(3kT/m), with the density-of-states mass. It leaves out capture through excited or hydrogen-like states, other vibrations, Auger capture and light, so a real one can be far larger. The carrier is taken to be in its band, though many oxides trap holes by themselves. A host's atom between the sites, with an empty site beside it, has sometimes just swung aside by about 1 Å, with its bonds whole. A small v is a vacancy.", "band_gap_eV": {"HSE06": 3.14, "DD-r²SCAN": 3.5, "HISS": 3.68, "r²SCAN": 2.61}, "level_above_valence_band_eV": {"HSE06": 0.94, "DD-r²SCAN": 0.97, "HISS": 1.15, "r²SCAN": 0.57}, "distance_between_the_minima_u½Å": {"HSE06": 0.92, "DD-r²SCAN": 0.9, "HISS": 1.06, "r²SCAN": 0.77}, "longest_move_of_an_atom_Å": {"HSE06": 0.16, "DD-r²SCAN": 0.15, "HISS": 0.17, "r²SCAN": 0.13}, "part_of_each_relaxation_energy_from_ions_beyond_the_cell_eV": 0.09, "states": [{"charge": 0, "net_spin_μB": 0, "structure_in_HSE06": "One B lies 0.31 Å from a 4-fold site of C, with 3 Si at 1.93 Å and 1 Al at 2.36 Å. One Al lies on a 4-fold site of Si, with 3 C at 1.93 Å and 1 B at 2.36 Å. Those two atoms are 2.36 Å apart.", "relaxation_energy_eV": {"HSE06": 0.43, "DD-r²SCAN": 0.42, "HISS": 0.55, "r²SCAN": 0.31}, "phonon_energy_meV": {"HSE06": 58, "DD-r²SCAN": 58, "HISS": 57, "r²SCAN": 57}, "Huang_Rhys_factor": {"HSE06": 6.7, "DD-r²SCAN": 6.4, "HISS": 8.7, "r²SCAN": 4.6}}, {"charge": -1, "net_spin_μB": 1, "structure_in_HSE06": "One B lies on a 4-fold site of C, with 3 Si at 1.91 Å and 1 Al at 2.12 Å. One Al lies on a 4-fold site of Si, with 3 C at 1.96 Å and 1 B at 2.12 Å. Those two atoms are 2.12 Å apart.", "relaxation_energy_eV": {"HSE06": 0.54, "DD-r²SCAN": 0.53, "HISS": 0.67, "r²SCAN": 0.41}, "phonon_energy_meV": {"HSE06": 70, "DD-r²SCAN": 71, "HISS": 71, "r²SCAN": 70}, "Huang_Rhys_factor": {"HSE06": 7.1, "DD-r²SCAN": 6.9, "HISS": 8.9, "r²SCAN": 5.3}}], "electron_capture": {"reaction": "Al_Si–B_C(0) + e⁻ → Al_Si–B_C(-1)", "centre": "neutral", "energy_released_eV": {"HSE06": 2.2, "DD-r²SCAN": 2.53, "HISS": 2.53, "r²SCAN": 2.04}, "Marcus's_barrier_eV": {"HSE06": 1.51, "DD-r²SCAN": 2.22, "HISS": 1.51, "r²SCAN": 1.97}, "emitted_light_eV": {"HSE06": 1.66, "DD-r²SCAN": 2.0, "HISS": 1.86, "r²SCAN": 1.64}, "its_width_at_0_K_eV": {"HSE06": 0.48, "DD-r²SCAN": 0.48, "HISS": 0.52, "r²SCAN": 0.43}, "absorbed_light_that_frees_the_carrier_eV": {"HSE06": 2.63, "DD-r²SCAN": 2.95, "HISS": 3.08, "r²SCAN": 2.35}, "doubts_on_the_cross_section": "In HSE06 the capture releases over three times its relaxation energy, where one vibration gives far too little, and other routes usually take over.", "direct_multiphonon_cross_section_at_300_K_cm²": {"HSE06": 9.3e-24, "DD-r²SCAN": "under 1e-24", "HISS": 1.6e-24, "r²SCAN": 3.5e-24}, "in_HSE06": {"coupling_eV_per_u½Å": 0.0092, "coupling_taken_at": "Al_Si–B_C(-1)", "Sommerfeld_factor_at_300_K": 1.0, "coefficient_at_300_K_cm³_per_s": 1.8e-16, "cross_section_cm²": {"150 K": 4.1e-24, "450 K": 4e-23}, "its_activation_energy_near_300_K_eV": 0.07}}, "hole_capture": {"reaction": "Al_Si–B_C(-1) + h⁺ → Al_Si–B_C(0)", "centre": "attractive", "energy_released_eV": {"HSE06": 0.94, "DD-r²SCAN": 0.97, "HISS": 1.15, "r²SCAN": 0.57}, "barrier_on_the_curves_eV": {"r²SCAN": 0.08}, "Marcus's_barrier_eV": {"HSE06": 0.11, "DD-r²SCAN": 0.13, "HISS": 0.12, "r²SCAN": 0.03}, "emitted_light_eV": {"HSE06": 0.51, "DD-r²SCAN": 0.55, "HISS": 0.6, "r²SCAN": 0.26}, "its_width_at_0_K_eV": {"HSE06": 0.39, "DD-r²SCAN": 0.39, "HISS": 0.43}, "absorbed_light_that_frees_the_carrier_eV": {"HSE06": 1.48, "DD-r²SCAN": 1.5, "HISS": 1.82, "r²SCAN": 0.97}, "doubts_on_the_cross_section": "A value over 2.6e-14 cm² passes what s-wave scattering allows at 300 K, so it only shows that the capture is very fast.", "direct_multiphonon_cross_section_at_300_K_cm²": {"HSE06": 1.9e-14, "DD-r²SCAN": 1.1e-14, "HISS": 1.3e-14, "r²SCAN": 1.1e-13}, "its_range_among_the_hybrids_in_decades": 0.2, "in_HSE06": {"coupling_eV_per_u½Å": 0.09, "coupling_taken_at": "Al_Si–B_C(0)", "Sommerfeld_factor_at_300_K": 13.0, "coefficient_at_300_K_cm³_per_s": 1.8e-07, "cross_section_cm²": {"150 K": 3.4e-14, "450 K": 1.6e-14}, "its_activation_energy_near_300_K_eV": -0.01}}, "agreement_between_methods": {"the_level_lies": {"in the gap's lower half": "HSE06, DD-r²SCAN, HISS and r²SCAN"}, "the_lower_barrier_on_the_curves_is": {"the hole's": "HSE06, DD-r²SCAN, HISS and r²SCAN"}, "the_electron's_capture_is": {"inverted": "HSE06, DD-r²SCAN, HISS and r²SCAN"}, "the_hole's_capture_is": {"inverted": "HSE06, DD-r²SCAN, HISS and r²SCAN"}, "range_of_λ_among_the_hybrids_as_percent_of_its_mean": 26}, "atoms_in_HSE06": {"orbital_that_takes_the_carrier": "By Löwdin's projections at x = 0.5 and one k-point, which can make like atoms differ, it has 43% on B1 (mostly p), 12% on Al1 (mostly p) and 5% on C4 (mostly p), and 4% on the half of the atoms that is furthest from the defect.", "bonds_and_near_distances_that_change_most_Å_from_0_to_-1": ["B1–Al1 2.363 → 2.121", "C3–Al1 1.933 → 1.964", "C1–Al1 1.931 → 1.960", "Si5–C1 1.883 → 1.855", "Si4–C2 1.882 → 1.855", "C2–Al1 1.933 → 1.959"], "columns": "atom | place at x = 0, in Å from the defect's middle | move to x = 1, in Å | moments at x = 0 and 1, in μB | Bader charges likewise", "nearest_atoms": ["B1 | 0.00 -1.11 -0.40 | 0.00 0.15 0.06 | 0.00 0.34 | -2.17 -2.56", "Al1 | 0.00 1.11 0.40 | 0.00 -0.08 -0.03 | 0.00 0.15 | 2.30 2.31", "Si1 | -1.65 -1.72 0.40 | 0.04 0.00 -0.03 | 0.00 0.05 | 2.73 2.72", "Si2 | 1.65 -1.72 0.41 | -0.05 0.00 -0.03 | 0.00 0.05 | 2.73 2.72", "Si3 | 0.00 -0.77 -2.30 | 0.00 -0.02 0.05 | 0.00 0.05 | 2.75 2.73", "C1 | 1.62 1.86 -0.34 | 0.00 0.02 0.01 | 0.00 0.03 | -2.88 -2.90", "C2 | -1.62 1.86 -0.34 | 0.00 0.02 0.01 | 0.00 0.03 | -2.88 -2.90", "C3 | 0.00 0.93 2.32 | 0.00 0.02 0.01 | 0.00 0.03 | -2.88 -2.90", "C4 | 1.55 -3.50 -0.29 | 0.01 -0.01 0.00 | 0.00 0.04 | -2.78 -2.84", "C5 | -1.55 -3.50 -0.29 | -0.01 -0.01 0.00 | 0.00 0.04 | -2.79 -2.84", "Si4 | -1.55 3.62 0.33 | 0.00 0.00 0.00 | 0.00 0.01 | 2.84 2.85", "Si5 | 1.55 3.62 0.33 | 0.00 0.00 0.00 | 0.00 0.01 | 2.84 2.85"]}, "curves_in_HSE06": {"columns": "x | Q in u½Å | the cell's energy in eV above its own minimum, of Al_Si–B_C(0) | of Al_Si–B_C(-1). Brackets mark a point that the curve leaves out, as one charge's electrons are changing their state there or before it, and a dash one that wasn't obtained.", "points": ["-2.75 | -2.53 | 2.595 | (5.040)", "-2.02 | -1.86 | 1.400 | 3.459", "-1.33 | -1.22 | 0.602 | 2.161", "-0.64 | -0.59 | 0.140 | 1.136", "0.00 | 0.00 | 0.000 | 0.448", "0.25 | 0.23 | 0.021 | 0.259", "0.50 | 0.46 | 0.085 | 0.118", "0.75 | 0.69 | 0.193 | 0.030", "1.00 | 0.92 | 0.345 | 0.000", "1.54 | 1.42 | 0.837 | 0.159", "2.03 | 1.87 | 1.519 | 0.633", "2.49 | 2.29 | (2.415) | 1.440", "2.93 | 2.70 | (3.541) | 2.650"]}, "host_crystal": {"primitive_cell_Å": ["3.0779 0.0000 0.0000", "-1.5390 2.6655 0.0000", "0.0000 0.0000 10.0772"], "supercell_matrix": [[0, 4, 0], [2, -1, -1], [-5, -2, 0]], "nearest_image_Å": 12.3, "means_over_directions_in_r²SCAN": {"optical_permittivity": 6.64, "static_permittivity": 10.0, "mean_longitudinal_optical_phonon_meV": 121}, "masses_of_one_band_and_valley_in_HSE06": {"electron": {"density_of_states": 0.35, "harmonic_mean": 0.34}, "hole": {"density_of_states": 1.6, "harmonic_mean": 0.68}}}, "run_times": ["HSE06 relaxation and search for lower electronic states in our DFT code, 3 runs (160 atoms): 21 to 31 s each on one H100.", "HSE06 in our DFT code: both charges' relaxations, the points of both curves, and the searches for lower electronic states (160 atoms): 169 s on one H100.", "HSE06 relaxation of the perfect supercell, and band edges in the primitive cell, in our DFT code (160 atoms): 12 s on one H200.", "HSE06 electron–phonon couplings with the band edges in our DFT code (160 atoms): 114 s on one H100.", "DD-r²SCAN in our DFT code: both charges' relaxations, the points of both curves, and the searches for lower electronic states (160 atoms): 260 s on one H100.", "DD-r²SCAN relaxation of the perfect supercell, and band edges in the primitive cell, in our DFT code (160 atoms): 15 s on one H100.", "HISS in our DFT code: both charges' relaxations, the points of both curves, and the searches for lower electronic states (160 atoms): 272 s on one H100.", "HISS relaxation of the perfect supercell, and band edges in the primitive cell, in our DFT code (160 atoms): 33 s on one H200.", "r²SCAN in our DFT code: both charges' relaxations, the points of both curves, and the searches for lower electronic states (160 atoms): 1,127 s on 32 vCPUs (AMD EPYC 9755).", "r²SCAN relaxation of the perfect supercell, and band edges in the primitive cell, in our DFT code (160 atoms): 17 s on 32 vCPUs (AMD EPYC)."]}